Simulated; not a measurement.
{"series": "dissociative adsorption, as the face changes (reaction: As(CH₃)₃(g) → As(CH₃)₂* + CH₃*; crystal: InP; cover of the other sites: none)", "what_changes": "the face", "about": "These values are gathered from the members' own records, and the series may have further members that aren't given here. A pair of members is compared in the methods that have both. The methods disagree on it if two put it in opposite orders, each by more than any stated margin, and it's otherwise too close to tell if one is within that margin. Signs are counted likewise. A percentage is null where the mean size is within the margin. Agreement between methods doesn't show that they're right.", "quantities": [{"quantity": "the barrier from the lowest earlier minimum on the surface to the saddle, in eV", "methods_and_checks": ["Plane-wave PAW DFT on slabs in VASP 6.6.1, with no zero-point terms. A learned potential proposed the structures, r²SCAN+rVV10 converged them, and any other method is a single point on those. This sort of step missed our check against measurements. Against 3 measured activation energies of hydrides' and HCl's sticking on Si(001) and Ge(001), with zero-point terms added and the lowest of our mechanisms for each, r²SCAN+rVV10 was off by 0.33 eV on average (98% of their mean size), and too low in each. On the same structures the error was 0.26 eV (77%) in HSE06-D3(BJ), 0.21 eV (62%) in rev-vdW-DF2, 0.19 eV (57%) in RPBE. An apparent activation energy of sticking is only a rough measure of the saddle's energy from the gas. These checks, and any counts of repeated searches, are from calculations in our DFT code, another code. On our DFT code's structures for 81 cases, VASP's barriers and energies differed from that code's by a mean 0.016 eV in r²SCAN+rVV10 (1.4% of their mean size), by 0.009 eV or less in HSE06-D3(BJ) and RPBE (under 1%), and by 0.031 eV in rev-vdW-DF2 (3%). In the 38 quickest of 64 cases that were repeated whole, r²SCAN+rVV10's values differed by a median 0.013 eV (1%). But three of those searches ended with another path or site, and had values up to fourfold, or 1.5 eV, apart. RPBE has no dispersion term, so can put a state that dispersion binds, as it does a large adsorbed molecule, far too high. The methods' agreement is therefore also counted without it."], "members": [{"member": "(001)-2×4 with mixed dimers, at the two atoms of one dimer (bare In and bare P)", "note": "Its reaction energy is for the product in which As(CH₃)₂ goes to the In atom and CH₃ to the P atom, and its other values are for a path on which As(CH₃)₂ goes to the P atom and CH₃ to the In atom.", "r²SCAN+rVV10": 1.93, "HSE06-D3(BJ)": 1.96, "rev-vdW-DF2": 1.82, "RPBE": 2.14}, {"member": "(110), at two bonded surface atoms (bare In and bare P)", "note": "Its own record lists a doubt.", "r²SCAN+rVV10": 2.61, "HSE06-D3(BJ)": 2.74, "rev-vdW-DF2": 2.39, "RPBE": 2.51}], "agreement": {"margin": 0.03, "all methods but RPBE": {"on_each_member's_sign": {"agree": 2, "disagree": 0}, "on_each_pair's_order": {"agree": 1, "disagree": 0}}, "all methods": {"on_each_member's_sign": {"agree": 2, "disagree": 0}, "on_each_pair's_order": {"agree": 1, "disagree": 0}}, "HSE06-D3(BJ) against r²SCAN+rVV10": {"on_each_member's_sign": {"agree": 2, "disagree": 0}, "on_each_pair's_order": {"agree": 1, "disagree": 0}, "mean_difference": 0.08, "mean_absolute_difference_as_percent_of_the_mean_size": 3.5, "mean_absolute_difference_in_changes_between_members_as_percent_of_their_mean_size": 14.7}, "rev-vdW-DF2 against r²SCAN+rVV10": {"on_each_member's_sign": {"agree": 2, "disagree": 0}, "on_each_pair's_order": {"agree": 1, "disagree": 0}, "mean_difference": -0.165, "mean_absolute_difference_as_percent_of_the_mean_size": 7.3, "mean_absolute_difference_in_changes_between_members_as_percent_of_their_mean_size": 16.2}, "RPBE against r²SCAN+rVV10": {"on_each_member's_sign": {"agree": 2, "disagree": 0}, "on_each_pair's_order": {"agree": 1, "disagree": 0}, "mean_difference": 0.055, "mean_absolute_difference_as_percent_of_the_mean_size": 6.8, "mean_absolute_difference_in_changes_between_members_as_percent_of_their_mean_size": 45.6}}}, {"quantity": "the largest rise on the whole way from the reactants to the products, any desorption included, in eV", "methods_and_checks": ["Plane-wave PAW DFT on slabs in VASP 6.6.1, with no zero-point terms. A learned potential proposed the structures, r²SCAN+rVV10 converged them, and any other method is a single point on those. This sort of step missed our check against measurements. Against 3 measured activation energies of hydrides' and HCl's sticking on Si(001) and Ge(001), with zero-point terms added and the lowest of our mechanisms for each, r²SCAN+rVV10 was off by 0.33 eV on average (98% of their mean size), and too low in each. On the same structures the error was 0.26 eV (77%) in HSE06-D3(BJ), 0.21 eV (62%) in rev-vdW-DF2, 0.19 eV (57%) in RPBE. An apparent activation energy of sticking is only a rough measure of the saddle's energy from the gas. These checks, and any counts of repeated searches, are from calculations in our DFT code, another code. On our DFT code's structures for 81 cases, VASP's barriers and energies differed from that code's by a mean 0.016 eV in r²SCAN+rVV10 (1.4% of their mean size), by 0.009 eV or less in HSE06-D3(BJ) and RPBE (under 1%), and by 0.031 eV in rev-vdW-DF2 (3%). In the 38 quickest of 64 cases that were repeated whole, r²SCAN+rVV10's values differed by a median 0.013 eV (1%). But three of those searches ended with another path or site, and had values up to fourfold, or 1.5 eV, apart. RPBE has no dispersion term, so can put a state that dispersion binds, as it does a large adsorbed molecule, far too high. The methods' agreement is therefore also counted without it."], "members": [{"member": "(001)-2×4 with mixed dimers, at the two atoms of one dimer (bare In and bare P)", "note": "Its reaction energy is for the product in which As(CH₃)₂ goes to the In atom and CH₃ to the P atom, and its other values are for a path on which As(CH₃)₂ goes to the P atom and CH₃ to the In atom.", "r²SCAN+rVV10": 1.93, "HSE06-D3(BJ)": 1.96, "rev-vdW-DF2": 1.82, "RPBE": 2.14}, {"member": "(110), at two bonded surface atoms (bare In and bare P)", "note": "Its own record lists a doubt.", "r²SCAN+rVV10": 2.61, "HSE06-D3(BJ)": 2.74, "rev-vdW-DF2": 2.39, "RPBE": 2.51}], "agreement": {"margin": 0.03, "all methods but RPBE": {"on_each_member's_sign": {"agree": 2, "disagree": 0}, "on_each_pair's_order": {"agree": 1, "disagree": 0}}, "all methods": {"on_each_member's_sign": {"agree": 2, "disagree": 0}, "on_each_pair's_order": {"agree": 1, "disagree": 0}}, "HSE06-D3(BJ) against r²SCAN+rVV10": {"on_each_member's_sign": {"agree": 2, "disagree": 0}, "on_each_pair's_order": {"agree": 1, "disagree": 0}, "mean_difference": 0.08, "mean_absolute_difference_as_percent_of_the_mean_size": 3.5, "mean_absolute_difference_in_changes_between_members_as_percent_of_their_mean_size": 14.7}, "rev-vdW-DF2 against r²SCAN+rVV10": {"on_each_member's_sign": {"agree": 2, "disagree": 0}, "on_each_pair's_order": {"agree": 1, "disagree": 0}, "mean_difference": -0.165, "mean_absolute_difference_as_percent_of_the_mean_size": 7.3, "mean_absolute_difference_in_changes_between_members_as_percent_of_their_mean_size": 16.2}, "RPBE against r²SCAN+rVV10": {"on_each_member's_sign": {"agree": 2, "disagree": 0}, "on_each_pair's_order": {"agree": 1, "disagree": 0}, "mean_difference": 0.055, "mean_absolute_difference_as_percent_of_the_mean_size": 6.8, "mean_absolute_difference_in_changes_between_members_as_percent_of_their_mean_size": 45.6}}}, {"quantity": "the saddle's energy from the gas, in eV", "methods_and_checks": ["Plane-wave PAW DFT on slabs in VASP 6.6.1, with no zero-point terms. A learned potential proposed the structures, r²SCAN+rVV10 converged them, and any other method is a single point on those. This sort of step missed our check against measurements. Against 3 measured activation energies of hydrides' and HCl's sticking on Si(001) and Ge(001), with zero-point terms added and the lowest of our mechanisms for each, r²SCAN+rVV10 was off by 0.33 eV on average (98% of their mean size), and too low in each. On the same structures the error was 0.26 eV (77%) in HSE06-D3(BJ), 0.21 eV (62%) in rev-vdW-DF2, 0.19 eV (57%) in RPBE. An apparent activation energy of sticking is only a rough measure of the saddle's energy from the gas. These checks, and any counts of repeated searches, are from calculations in our DFT code, another code. On our DFT code's structures for 81 cases, VASP's barriers and energies differed from that code's by a mean 0.016 eV in r²SCAN+rVV10 (1.4% of their mean size), by 0.009 eV or less in HSE06-D3(BJ) and RPBE (under 1%), and by 0.031 eV in rev-vdW-DF2 (3%). In the 38 quickest of 64 cases that were repeated whole, r²SCAN+rVV10's values differed by a median 0.013 eV (1%). But three of those searches ended with another path or site, and had values up to fourfold, or 1.5 eV, apart. RPBE has no dispersion term, so can put a state that dispersion binds, as it does a large adsorbed molecule, far too high. The methods' agreement is therefore also counted without it."], "members": [{"member": "(001)-2×4 with mixed dimers, at the two atoms of one dimer (bare In and bare P)", "note": "Its reaction energy is for the product in which As(CH₃)₂ goes to the In atom and CH₃ to the P atom, and its other values are for a path on which As(CH₃)₂ goes to the P atom and CH₃ to the In atom.", "r²SCAN+rVV10": 1.02, "HSE06-D3(BJ)": 0.92, "rev-vdW-DF2": 1.06, "RPBE": 1.79}, {"member": "(110), at two bonded surface atoms (bare In and bare P)", "note": "Its own record lists a doubt.", "r²SCAN+rVV10": 1.43, "HSE06-D3(BJ)": 1.37, "rev-vdW-DF2": 1.39, "RPBE": 2.25}], "agreement": {"margin": 0.03, "all methods but RPBE": {"on_each_member's_sign": {"agree": 2, "disagree": 0}, "on_each_pair's_order": {"agree": 1, "disagree": 0}}, "all methods": {"on_each_member's_sign": {"agree": 2, "disagree": 0}, "on_each_pair's_order": {"agree": 1, "disagree": 0}}, "HSE06-D3(BJ) against r²SCAN+rVV10": {"on_each_member's_sign": {"agree": 2, "disagree": 0}, "on_each_pair's_order": {"agree": 1, "disagree": 0}, "mean_difference": -0.08, "mean_absolute_difference_as_percent_of_the_mean_size": 6.5, "mean_absolute_difference_in_changes_between_members_as_percent_of_their_mean_size": 9.8}, "rev-vdW-DF2 against r²SCAN+rVV10": {"on_each_member's_sign": {"agree": 2, "disagree": 0}, "on_each_pair's_order": {"agree": 1, "disagree": 0}, "mean_difference": 0.0, "mean_absolute_difference_as_percent_of_the_mean_size": 3.3, "mean_absolute_difference_in_changes_between_members_as_percent_of_their_mean_size": 19.5}, "RPBE against r²SCAN+rVV10": {"on_each_member's_sign": {"agree": 2, "disagree": 0}, "on_each_pair's_order": {"agree": 1, "disagree": 0}, "mean_difference": 0.795, "mean_absolute_difference_as_percent_of_the_mean_size": 64.9, "mean_absolute_difference_in_changes_between_members_as_percent_of_their_mean_size": 12.2}}}, {"quantity": "the adsorption energy, in eV", "methods_and_checks": ["Plane-wave PAW DFT on slabs in VASP 6.6.1, with no zero-point terms. A learned potential proposed the structures, r²SCAN+rVV10 converged them, and any other method is a single point on those. This sort of step missed our check against measurements. Against 3 measured activation energies of hydrides' and HCl's sticking on Si(001) and Ge(001), with zero-point terms added and the lowest of our mechanisms for each, r²SCAN+rVV10 was off by 0.33 eV on average (98% of their mean size), and too low in each. On the same structures the error was 0.26 eV (77%) in HSE06-D3(BJ), 0.21 eV (62%) in rev-vdW-DF2, 0.19 eV (57%) in RPBE. An apparent activation energy of sticking is only a rough measure of the saddle's energy from the gas. These checks, and any counts of repeated searches, are from calculations in our DFT code, another code. On our DFT code's structures for 81 cases, VASP's barriers and energies differed from that code's by a mean 0.016 eV in r²SCAN+rVV10 (1.4% of their mean size), by 0.009 eV or less in HSE06-D3(BJ) and RPBE (under 1%), and by 0.031 eV in rev-vdW-DF2 (3%). In the 38 quickest of 64 cases that were repeated whole, r²SCAN+rVV10's values differed by a median 0.013 eV (1%). But three of those searches ended with another path or site, and had values up to fourfold, or 1.5 eV, apart. RPBE has no dispersion term, so can put a state that dispersion binds, as it does a large adsorbed molecule, far too high. The methods' agreement is therefore also counted without it."], "members": [{"member": "(001)-2×4 with mixed dimers, at the two atoms of one dimer (bare In and bare P)", "note": "Its reaction energy is for the product in which As(CH₃)₂ goes to the In atom and CH₃ to the P atom, and its other values are for a path on which As(CH₃)₂ goes to the P atom and CH₃ to the In atom.", "r²SCAN+rVV10": -0.91, "HSE06-D3(BJ)": -1.04, "rev-vdW-DF2": -0.76, "RPBE": -0.35}, {"member": "(110), at two bonded surface atoms (bare In and bare P)", "note": "Its own record lists a doubt.", "r²SCAN+rVV10": -1.17, "HSE06-D3(BJ)": -1.38, "rev-vdW-DF2": -1.0, "RPBE": -0.26}], "agreement": {"margin": 0.03, "all methods but RPBE": {"on_each_member's_sign": {"agree": 2, "disagree": 0}, "on_each_pair's_order": {"agree": 1, "disagree": 0}}, "all methods": {"on_each_member's_sign": {"agree": 2, "disagree": 0}, "on_each_pair's_order": {"agree": 0, "disagree": 1}}, "HSE06-D3(BJ) against r²SCAN+rVV10": {"on_each_member's_sign": {"agree": 2, "disagree": 0}, "on_each_pair's_order": {"agree": 1, "disagree": 0}, "mean_difference": -0.17, "mean_absolute_difference_as_percent_of_the_mean_size": 16.3, "mean_absolute_difference_in_changes_between_members_as_percent_of_their_mean_size": 30.8}, "rev-vdW-DF2 against r²SCAN+rVV10": {"on_each_member's_sign": {"agree": 2, "disagree": 0}, "on_each_pair's_order": {"agree": 1, "disagree": 0}, "mean_difference": 0.16, "mean_absolute_difference_as_percent_of_the_mean_size": 15.4, "mean_absolute_difference_in_changes_between_members_as_percent_of_their_mean_size": 7.7}, "RPBE against r²SCAN+rVV10": {"on_each_member's_sign": {"agree": 2, "disagree": 0}, "on_each_pair's_order": {"agree": 0, "disagree": 1}, "mean_difference": 0.735, "mean_absolute_difference_as_percent_of_the_mean_size": 70.7, "mean_absolute_difference_in_changes_between_members_as_percent_of_their_mean_size": 134.6}}}, {"quantity": "the reaction energy, in eV", "methods_and_checks": ["Plane-wave PAW DFT on slabs in VASP 6.6.1, with no zero-point terms. A learned potential proposed the structures, r²SCAN+rVV10 converged them, and any other method is a single point on those. This sort of step missed our check against measurements. Against 3 measured activation energies of hydrides' and HCl's sticking on Si(001) and Ge(001), with zero-point terms added and the lowest of our mechanisms for each, r²SCAN+rVV10 was off by 0.33 eV on average (98% of their mean size), and too low in each. On the same structures the error was 0.26 eV (77%) in HSE06-D3(BJ), 0.21 eV (62%) in rev-vdW-DF2, 0.19 eV (57%) in RPBE. An apparent activation energy of sticking is only a rough measure of the saddle's energy from the gas. These checks, and any counts of repeated searches, are from calculations in our DFT code, another code. On our DFT code's structures for 81 cases, VASP's barriers and energies differed from that code's by a mean 0.016 eV in r²SCAN+rVV10 (1.4% of their mean size), by 0.009 eV or less in HSE06-D3(BJ) and RPBE (under 1%), and by 0.031 eV in rev-vdW-DF2 (3%). In the 38 quickest of 64 cases that were repeated whole, r²SCAN+rVV10's values differed by a median 0.013 eV (1%). But three of those searches ended with another path or site, and had values up to fourfold, or 1.5 eV, apart. RPBE has no dispersion term, so can put a state that dispersion binds, as it does a large adsorbed molecule, far too high. The methods' agreement is therefore also counted without it."], "members": [{"member": "(001)-2×4 with mixed dimers, at the two atoms of one dimer (bare In and bare P)", "note": "Its reaction energy is for the product in which As(CH₃)₂ goes to the In atom and CH₃ to the P atom, and its other values are for a path on which As(CH₃)₂ goes to the P atom and CH₃ to the In atom.", "r²SCAN+rVV10": -0.97, "HSE06-D3(BJ)": -1.13, "rev-vdW-DF2": -0.88, "RPBE": -0.4}, {"member": "(110), at two bonded surface atoms (bare In and bare P)", "note": "Its own record lists a doubt.", "r²SCAN+rVV10": -1.06, "HSE06-D3(BJ)": -1.3, "rev-vdW-DF2": -0.94, "RPBE": -0.01}], "agreement": {"margin": 0.03, "all methods but RPBE": {"on_each_member's_sign": {"agree": 2, "disagree": 0}, "on_each_pair's_order": {"agree": 1, "disagree": 0}}, "all methods": {"on_each_member's_sign": {"agree": 1, "disagree": 0, "too_close_to_tell": 1}, "on_each_pair's_order": {"agree": 0, "disagree": 1}}, "HSE06-D3(BJ) against r²SCAN+rVV10": {"on_each_member's_sign": {"agree": 2, "disagree": 0}, "on_each_pair's_order": {"agree": 1, "disagree": 0}, "mean_difference": -0.2, "mean_absolute_difference_as_percent_of_the_mean_size": 19.7, "mean_absolute_difference_in_changes_between_members_as_percent_of_their_mean_size": 88.9}, "rev-vdW-DF2 against r²SCAN+rVV10": {"on_each_member's_sign": {"agree": 2, "disagree": 0}, "on_each_pair's_order": {"agree": 1, "disagree": 0}, "mean_difference": 0.105, "mean_absolute_difference_as_percent_of_the_mean_size": 10.3, "mean_absolute_difference_in_changes_between_members_as_percent_of_their_mean_size": 33.3}, "RPBE against r²SCAN+rVV10": {"on_each_member's_sign": {"agree": 1, "disagree": 0, "too_close_to_tell": 1}, "on_each_pair's_order": {"agree": 0, "disagree": 1}, "mean_difference": 0.81, "mean_absolute_difference_as_percent_of_the_mean_size": 79.8, "mean_absolute_difference_in_changes_between_members_as_percent_of_their_mean_size": 533.3}}}]}